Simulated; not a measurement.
{"formula": "YMg9Zn2", "space_group": "I4_1/amd", "property": "relaxed structure and formation energy", "method": {"name": "r²SCAN", "program": "dft", "known_error": "On alloys and other crystals with few anions or none in our tests, it missed measured formation enthalpies by 0.05 eV per atom and volumes by 1.5% on average. Its competing phases and elements may have used any of our builds. Put on one zero, their energies agreed within 0.13 meV per atom in nine of ten, but about one magnetic run in fifty ended in another state."}, "notes": ["A learned potential took the relaxation's first steps, and DFT finished it. No distortion of lower symmetry was looked for, except any that an order of spins or orbitals brings, so the crystal may be unstable against one.", "The hull is built from a list of measured and predicted phases of these elements, in the same method. Most of those were relaxed by a learned potential and then loosely by DFT, which in a few left the potential's cell as it was.", "In our tests the cohesive energies of 22 transition metals missed by 0.4 eV per atom on average, and a compound carries its elements' errors in proportion.", "The states at the Fermi level are averaged over about 0.1 eV.", "A label such as Mg1 counts that element's sites, in the structure's order.", "The formation energy is relative to hcp Y (ferromagnetic in r²SCAN, unlike the real metal; the moments lower that metal by about 40 meV per Y atom), hcp Mg and hcp Zn.", "Our list of phases has no other structure of this formula, so none was compared."], "structure": {"origin_choice": 2, "cell": {"a": 11.827, "c": 7.472}, "sites": [["Y", "4a", 0, 0.75, 0.125], ["Mg", "4b", 0, 0.25, 0.375], ["Mg", "32i", 0.1219, 0.0525, 0.1822], ["Zn", "8d", 0, 0, 0.5]], "relaxed_in": "r²SCAN", "before_relaxation": {"source": "a calculated one from the Alexandria database", "space_group": "I4_1/amd", "origin_choice": 2, "cell": {"a": 11.883, "c": 7.517}, "sites": [["Y", "4a", 0, 0.75, 0.125], ["Mg", "4b", 0, 0.25, 0.375], ["Mg", "32i", 0.1217, 0.053, 0.1802], ["Zn", "8d", 0, 0, 0.5]]}}, "values": {"formation_energy_eV_per_atom": -0.061, "energy_above_hull_meV_per_atom": 59, "cohesive_energy_eV_per_atom": 1.93, "band_gap_eV": 0.0, "states_at_fermi_level_per_eV_per_atom": 0.39, "unenhanced_sommerfeld_coefficient_mJ_per_K2_per_mol_of_atoms": 0.93, "density_g_per_cm3": 2.79, "volume_Å3_per_atom": 21.78, "magnetic_order": "none", "dimensions_of_bonding": 3, "is_polar": false, "nearest_neighbours_Å": {"Mg–Zn": 2.83, "Mg–Mg": 2.88, "Y–Mg": 3.58}, "neighbours": {"Y": "18 Mg (8 at 3.58, 2 at 3.74 and 8 at 3.88 Å)", "Mg1": "8 Mg at 3.10 Å, 4 Zn at 3.10 Å and 2 Y at 3.74 Å", "Mg2": "2 Zn at 2.83 and 2.85 Å, 8 Mg at 2.88 to 3.20 Å and 2 Y at 3.58 and 3.88 Å", "Zn": "10 Mg (4 at 2.83, 4 at 2.85 and 2 at 3.10 Å)"}, "lowest_mixture_of_other_formulas": [{"formula": "Mg", "share_of_atoms": 0.667}, {"formula": "YMgZn2", "space_group": "Fm-3m", "share_of_atoms": 0.333, "formation_energy_eV_per_atom": -0.361, "structure_is_from": "the Materials Project"}], "energy_above_that_mixture_meV_per_atom": 59}, "notes_on_the_results": {"notes": ["No lower state came from starting with parallel or opposed spins."]}, "run_times": {"relaxation_and_ground_state": ["The learned potential PET-MAD, first guess at the structure, which DFT may not use (24 atoms): 15 s on 4 vCPUs (Intel Xeon).", "r²SCAN single point, 3 runs (24 atoms): from 29 s (96 k-points, light settings) to 63 s (3×3×3 k-mesh, spin-polarised) on 4 vCPUs (Intel Xeon), summing to 2.1 min.", "r²SCAN single point, 8 runs: from 6 s (24 atoms, 81 k-points, spin-polarised, light settings) to 73 s (48 atoms, 108 k-points, spin-polarised, light settings) on 16 vCPUs, summing to 4.1 min.", "r²SCAN relaxation, 2 runs (24 atoms, 4 steps): 16 s (96 k-points) and 25 s (180 k-points) on 16 vCPUs (Intel Xeon).", "r²SCAN single point with band energies (24 atoms, 96 k-points, bands at 51 k-points): 25 s on 16 vCPUs (Intel Xeon).", "Together these used 92 vCPU-minutes."]}}